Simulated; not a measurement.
{"formula": "Ce4FeO10", "space_group": "P2/c", "property": "band gap", "method": {"name": "HSE06, without phonons or spin–orbit coupling", "program": "dft", "known_error": "In our tests on 44 magnetic insulators of 3d metals, HSE06 missed the measured gap, mostly an edge of absorption, by 0.7 eV on average, and was usually too wide."}, "notes": ["Whether the gap is direct is judged in the zone of the magnetic cell, which is twice as large as the crystal's primitive cell and folds its bands.", "The remaining notes are on the crystal's structure and ground state.", "r²SCAN+U can choose the wrong magnetic order, or give one to a crystal that really has none."], "caution": "The crystal's structure or ground state is in some doubt; see the notes after the results.", "structure": {"cell": {"a": 15.126, "b": 3.827, "c": 6.634, "beta": 97.1}, "sites": [["Ce", "4g", 0.1844, 0.249, 0.1611], ["Ce", "4g", 0.3948, 0.2501, 0.5536], ["Fe", "2e", 0, 0.7212, 0.25], ["O", "4g", 0.0265, 0.2573, 0.1121], ["O", "4g", 0.1313, 0.2493, 0.8122], ["O", "4g", 0.2372, 0.2503, 0.5089], ["O", "4g", 0.3421, 0.2497, 0.2054], ["O", "4g", 0.4475, 0.2501, 0.9018]], "relaxed_in": "r²SCAN+U (U = 1 eV on Ce and 2.5 eV on Fe)", "starting_structure": "a calculated one from the Alexandria database"}, "values": {"band_gap_eV": 2.12, "gap_type": "indirect", "least_direct_gap_eV": 2.21, "sizes_of_the_largest_moments_within_atomic_spheres_μB": {"Fe": 3.96, "O": 0.47}}, "ground_state": {"method": "r²SCAN+U", "program": "dft", "energy_above_hull_meV_per_atom": 124, "band_gap_eV": 1.01, "magnetic_order": "antiferromagnetic"}, "notes_on_the_results": {"notes": ["The remaining notes are on the crystal's structure and ground state.", "The crystal's relaxation began in space group R-3m with 15 atoms in the primitive cell, and didn't keep that symmetry.", "Against the structure on which the magnetic orders were first compared, the lowest one's relaxation strains the crystal by up to 1.5% and shifts atoms by up to 0.15 Å."]}, "run_times": {"this_property": ["HSE06 single point with band energies (60 atoms, 9 k-points, bands at 7 k-points, spin-polarised): 20 min on 32 vCPUs (Intel Xeon)."]}}